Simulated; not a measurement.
{"formula": "Ba2MnNbO6", "space_group": "Pnma", "property": "orbital make-up of the electronic states", "method": {"name": "r²SCAN+U (U = 1.7 eV on Mn), with Löwdin's projections of the states", "program": "our DFT code", "known_error": "In our tests on eleven compounds of Cr to Ni, VASP's U, which acts on other orbitals than our DFT code's, gave the d states 1 to 9 points more of the valence edge, in one made the lowest empty state another band's, and moved the d states' centre up by up to 0.4 eV and the anion's p down by up to 0.6 in the five where those were compared, while another choice of orbitals often changes a share by 10 to 60% of itself."}, "notes": ["Our DFT code projects the states on free atoms' orbitals, made orthogonal by Löwdin's method, and our own script averages over energy, so counts and shares are approximate.", "A shell's centre is the mean energy of the middle 80% of its filled states, over all its element's atoms, and its marks are the means around their 10% and 90% points. Its count includes its share of the bonds, so a formally empty shell has one too.", "What a shell has below the lowest energy that is counted, as in the 2s bands of N, O and F, is left out, so its count can be short.", "Energies are from the valence-band top, and states are counted down to −12 eV, or −17 for Ba 5p. A shell may have gaps between its marks, so its centre is a mean and needn't be a level. Weight in a distant band can pull a mark far out, and the centre too.", "The U lowers the filled states of the shell that it acts on and raises the empty ones, so these figures depend on its size.", "The shares of the highest filled and the lowest empty state are means over any states that are degenerate with them. Those within 0.3 eV can differ, since a flatter band nearby can outweigh that state.", "The rest of the states lies in shells that aren't named, such as most elements' outer s, or in no orbital, as between the atoms. Most metals' empty p shells aren't projected on, so their neighbours' counts and shares take in part of that weight.", "The empty d shell of Ba is projected on for the shares, and not for the counts.", "The d shell of Ba is wide enough to take in part of the neighbours' states, so its weight in the filled states can be too high.", "These states are calculated without spin–orbit coupling, which would split Ba 5p.", "The remaining notes are on the crystal's structure and ground state.", "In our tests on oxides, the gap in r²SCAN with a U missed measured ones by 0.5 eV on average, and was about as often too wide as too narrow.", "r²SCAN+U can choose the wrong magnetic order, or give one to a crystal that really has none."], "caution": "The crystal's structure or ground state is in some doubt; see the notes after the results.", "values": {"filled_shells": {"Ba 5p": {"electrons_per_atom": 5.9, "centre_eV": -11.06, "lower_mark_eV": -11.4, "upper_mark_eV": -9.5}, "Mn 3d": {"electrons_per_atom": 4.9, "centre_eV": -3.73, "lower_mark_eV": -5.3, "upper_mark_eV": -1.0}, "Nb 4d": {"electrons_per_atom": 2.6, "centre_eV": -4.23, "lower_mark_eV": -6.2, "upper_mark_eV": -2.9}, "O 2p": {"electrons_per_atom": 5.1, "centre_eV": -2.8, "lower_mark_eV": -5.1, "upper_mark_eV": -1.2}}, "shares_within_0.3_eV_of_the_valence_band_top_percent": {"O 2p": 55, "Mn 3d": 37, "Nb 4d": 2, "the rest": 6}, "shares_within_0.3_eV_of_the_conduction_band_bottom_percent": {"Mn 3d": 54, "O 2p": 31, "Nb 4d": 6, "the rest": 9}, "shares_of_the_highest_filled_state_percent": {"O 2p": 57, "Mn 3d": 36, "Nb 4d": 1, "the rest": 6}, "shares_of_the_lowest_empty_state_percent": {"Mn 3d": 56, "O 2p": 26, "Nb 4d": 8, "the rest": 10}}, "structure": {"cell": {"a": 11.614, "b": 7.953, "c": 5.829}, "sites": [["Ba", "8d", 0.1251, 0.0005, 0.2364], ["Mn", "4c", 0.3738, 0.25, 0.237], ["Nb", "4c", 0.125, 0.25, 0.734], ["O", "4c", 0.0012, 0.25, 0.4817], ["O", "4c", 0.008, 0.25, 0.9663], ["O", "4c", 0.2465, 0.25, 0.9566], ["O", "4c", 0.2502, 0.25, 0.4709], ["O", "8d", 0.1258, 0.5029, 0.7299]], "relaxed_in": "r²SCAN+U (U = 1.7 eV on Mn)", "starting_structure": "a calculated one from the Alexandria database"}, "ground_state": {"method": "r²SCAN+U", "program": "our DFT code", "energy_above_hull_meV_per_atom": 1, "magnetic_order": "antiferromagnetic"}, "notes_on_the_results": {"notes": ["The highest energy at which Ba 5p holds most of the states is −10.74 eV, and the next band begins 4.65 eV above that.", "The remaining notes are on the crystal's structure and ground state.", "In rougher runs, whose k-points may differ, another magnetic order lies only 2.8 meV per Mn above the one that is given, and has a gap in r²SCAN+U that is about 0.4 eV wider.", "The electrons with a U may settle in several states, and this is the lowest that a search found in this cell."]}, "run_times": {"this_property": ["Our DFT code, r²SCAN+U single point with density of states, 2 runs (40 atoms, 60 k-points, 350-point k-mesh for the density of states, spin-polarised): 8.1 to 8.3 min each on 16 vCPUs.", "Of these, the runs added for the analysis of the shells (methods run: r²SCAN+U) used 2.2 vCPU-hours.", "Of these, the runs added for the analysis of the band edges (methods run: r²SCAN+U) used 2.2 vCPU-hours.", "A calculation may also rest on runs that weren't added for it."]}}